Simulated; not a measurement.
{"formula": "LiAgMnCl4", "space_group": "Imma", "property": "relaxed structure and formation energy", "method": {"name": "r²SCAN+U (U = 1.7 eV on Mn)", "program": "dft", "known_error": "On oxides and halides with a U in our tests, it missed measured formation enthalpies by 0.03 eV per atom and volumes by 1% on average. Its competing phases and elements may have used any of our builds. Put on one zero, their energies agreed within 0.13 meV per atom in nine of ten, but about one magnetic run in fifty ended in another state."}, "notes": ["A learned potential took the relaxation's first steps, and DFT finished it. No distortion of lower symmetry was looked for, except any that an order of spins or orbitals brings, so the crystal may be unstable against one.", "The hull is built from a list of measured and predicted phases of these elements, in the same method. Most of those were relaxed by a learned potential and then loosely by DFT, which in a few left the potential's cell as it was.", "The energies of the metals with a U, and of O₂, F₂ and Cl₂, each have a shift that is fitted to measured formation enthalpies.", "A label such as Cl1 counts that element's sites, in the structure's order.", "The formation energy is relative to bcc Li, fcc Ag, Mn's fitted energy and Cl₂'s fitted energy.", "Our list of phases has no other structure of this formula, so none was compared.", "Its gap is called direct or indirect in the zone of the magnetic cell, which is twice as large as the crystal's primitive cell and folds its bands.", "In our tests on five chlorides and bromides, the gap in r²SCAN with a U was up to 1.5 eV too narrow.", "r²SCAN+U can choose the wrong magnetic order, or give one to a crystal that really has none."], "values": {"formation_energy_eV_per_atom": -1.463, "energy_above_hull_meV_per_atom": 10, "band_gap_eV": 3.49, "gap_is_direct": false, "least_direct_gap_eV": 3.67, "density_g_per_cm3": 3.3, "volume_Å3_per_atom": 22.38, "magnetic_order": "antiferromagnetic", "kind_of_order_is_decided_in_this_method": true, "net_moment_μB_per_formula_unit": 0.0, "dimensions_of_bonding": 3, "is_polar": false, "nearest_neighbours_Å": {"Mn–Cl": 2.51, "Ag–Cl": 2.52, "Li–Cl": 2.54}, "neighbours": {"Li": "6 Cl (4 at 2.54 and 2 at 2.67 Å) [LiCl₆ octahedron, angles 83 to 97°]", "Ag": "4 Cl (2 at 2.52 and 2 at 2.61 Å) [AgCl₄ tetrahedron, angles 102 to 117°]", "Mn": "6 Cl (2 at 2.51 and 4 at 2.59 Å) [MnCl₆ octahedron, angles 83 to 97°]", "Cl1": "1 Mn at 2.51 Å, 1 Ag at 2.52 Å and 2 Li at 2.54 Å", "Cl2": "2 Mn at 2.59 Å, 1 Ag at 2.61 Å and 1 Li at 2.67 Å"}, "shortest_distances_of_other_pairs_Å": {"Li–Li": 3.74, "Li–Mn": 3.82, "Mn–Mn": 3.86}, "lowest_mixture_of_other_formulas": [{"formula": "Li2MnCl4", "space_group": "Imma", "share_of_atoms": 0.5, "formation_energy_eV_per_atom": -1.883, "structure_is_from": "the Materials Project"}, {"formula": "AgCl", "space_group": "Fm-3m", "share_of_atoms": 0.286, "formation_energy_eV_per_atom": -0.63, "structure_is_from": "the Materials Project"}, {"formula": "MnCl2", "space_group": "R-3m", "share_of_atoms": 0.214, "formation_energy_eV_per_atom": -1.637, "structure_is_from": "the Materials Project"}], "energy_above_that_mixture_meV_per_atom": 10}, "structure": {"cell": {"a": 7.488, "b": 7.722, "c": 10.839}, "sites": [["Li", "4c", 0.25, 0.25, 0.25], ["Ag", "4e", 0, 0.25, 0.6477], ["Mn", "4a", 0, 0, 0], ["Cl", "8h", 0, 0.0288, 0.2306], ["Cl", "8i", 0.23, 0.25, 0.0041]], "relaxed_in": "r²SCAN+U (U = 1.7 eV on Mn)", "before_relaxation": {"source": "a calculated one from the Alexandria database", "space_group": "Imma", "cell": {"a": 7.598, "b": 7.714, "c": 10.899}, "sites": [["Li", "4c", 0.25, 0.25, 0.25], ["Ag", "4e", 0, 0.25, 0.6426], ["Mn", "4a", 0, 0, 0], ["Cl", "8h", 0, 0.0271, 0.2286], ["Cl", "8i", 0.2272, 0.25, 0.0047]]}}, "notes_on_the_results": {"notes": ["Through its 6 Cl, Li shares edges with 2 Li and 4 Mn, and corners with 6 Ag. Through its 4 Cl, Ag shares corners with 6 Li and 6 Mn. Through its 6 Cl, Mn shares edges with 4 Li and 2 Mn, and corners with 6 Ag.", "Occupations of the d shells' natural orbitals, out of 1 for each spin, with U = 1.7 eV on Mn: Mn, majority 1.00 × 4, 0.99 and minority 0.10, 0.08, 0.02 × 3."]}, "run_times": {"relaxation_and_ground_state": ["The learned potential PET-OMat, first guess at the structure, which DFT may not use (14 atoms): 8 s on 4 vCPUs (Intel Xeon).", "r²SCAN+U single point, 6 runs (14 atoms, spin-polarised): from 13 s (3×3×3 k-mesh) to 26 s (4×4×4 k-mesh, light settings) on 4 vCPUs (Intel Xeon), summing to 1.8 min.", "r²SCAN+U single point, 9 runs (spin-polarised): from 8 s (14 atoms, 5×5×5 k-mesh) to 21 s (28 atoms, 24 k-points, light settings) on 16 vCPUs, summing to 2.0 min.", "r²SCAN+U relaxation (14 atoms, 3×3×3 k-mesh, spin-polarised, 5 steps): 9 s on 16 vCPUs (Intel Xeon).", "r²SCAN+U single point with band energies, 2 runs (28 atoms, 64 k-points, spin-polarised): 15 s (bands at 15 k-points) and 45 s (bands at 42 k-points) on 16 vCPUs.", "Together these used 58 vCPU-minutes."]}}